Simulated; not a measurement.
{"formula": "Fe2B3", "space_group": "P6_3/mmc", "property": "orbital make-up of the electronic states", "method": {"name": "r²SCAN, with Löwdin's projections of the states", "program": "our DFT code", "known_error": "In our tests on 61 crystals, our DFT code and VASP agreed within 0.05 eV on a centre and 1 point on a share nine times in ten, but another choice of orbitals often changes a share by 10 to 60% of itself, and typically moves a centre by 0.1 eV, or by 0.3 for an early metal's d and 0.7 for a metal's p."}, "notes": ["Our DFT code projects the states on free atoms' orbitals, made orthogonal by Löwdin's method, and our own script averages over energy, so counts and shares are approximate.", "A shell's centre is the mean energy of the middle 80% of its filled states, over all its element's atoms, and its marks are the means around their 10% and 90% points. Its count includes its share of the bonds, so a formally empty shell has one too.", "Energies are from the Fermi level, and states are counted down to −12 eV, or −17 for B 2p. A shell may have gaps between its marks, so its centre is a mean and needn't be a level. Weight in a distant band can pull a mark far out, and the centre too.", "Densities of states are of both spins, and are converged to about 5%, except beside narrow peaks and in dips. Those at the Fermi level are averaged over about 0.1 eV, so beside a steep edge they take in its tail.", "The rest of the states lies in shells that aren't named, such as most elements' outer s, or in no orbital, as between the atoms. Most metals' empty p shells aren't projected on, so their neighbours' counts and shares take in part of that weight.", "The remaining notes are on the crystal's structure and ground state.", "r²SCAN puts the magnetic metals Cr, Fe and Co too low in energy beside many of their compounds, so one that has been made can seem unstable, most of all where that element is among its competing phases."], "caution": "The crystal's structure or ground state is in some doubt; see the notes after the results.", "values": {"filled_shells": {"Fe 3d": {"electrons_per_atom": 6.9, "centre_eV": -2.71, "lower_mark_eV": -5.7, "upper_mark_eV": -0.8}, "B 2p": {"electrons_per_atom": 2.4, "centre_eV": -5.19, "lower_mark_eV": -10.2, "upper_mark_eV": -2.2}}, "states_at_the_fermi_level_per_eV_per_atom": 0.26, "mean_states_per_eV_per_atom_in_ranges_from_the_fermi_level": {"−1.5 to 0 eV": 0.44, "−0.3 to 0 eV": 0.27, "0 to 0.3 eV": 0.28, "0 to 1.5 eV": 0.48}, "shares_at_the_fermi_level_percent": {"Fe 3d": 89, "B 2p": 9, "the rest": 2}, "states_at_the_fermi_level_per_eV_per_atom_of_its_element": {"Fe 3d": 0.58, "B 2p": 0.04}}, "structure": {"cell": {"a": 2.75, "c": 11.824}, "sites": [["Fe", "4f", "1/3", "2/3", 0.6409], ["B", "2c", "1/3", "2/3", 0.25], ["B", "4f", "1/3", "2/3", 0.033]], "relaxed_in": "r²SCAN", "starting_structure": "a calculated one from the Alexandria database"}, "ground_state": {"method": "r²SCAN", "program": "our DFT code", "energy_above_hull_meV_per_atom": 170, "magnetic_order": "antiferromagnetic", "kind_of_order_is_decided_in_this_method": false}, "notes_on_the_results": {"notes": ["Within 1.5 eV of the Fermi level the density of states, per eV and atom and averaged over about 0.1 eV, is highest (0.70) at the lower end of that range. Within 1.5 eV of the Fermi level it is lowest (0.26) at −0.10 eV.", "The remaining notes are on the crystal's structure and ground state.", "The magnetic order is undecided, since the lowest states are too close to rank with confidence. DFT often gives a metal weak moments that the real one lacks, so this one's may not be real.", "In its magnetic order, a distortion strains the crystal by up to 0.3%, which is averaged out in the structure that is given."]}, "run_times": {"this_property": ["Our DFT code, r²SCAN single point with density of states (20 atoms, 312 k-points, 2,016-point k-mesh for the density of states, spin-polarised): 55 s on 16 vCPUs (AMD EPYC)."]}}